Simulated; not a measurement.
{"material": "amorphous SiO₂/largely crystalline HfO₂ with an oxide layer of 75% Pm and 25% W", "family": "dipole layers between amorphous silica and largely crystalline hafnia", "design": {"dopant": "W", "codopant": "Pm", "share": 75}, "added_cations_1e14_per_cm2": {"Pm": 5.44, "W": 1.81}, "method": "Learned potentials made this structure. NEP89 quenched the two films, and PET-MAD relaxed them, and then, with every mass set to 25 u, melted the middle of the stack at 5000 K, held it at 3200 K for 4.5 ps, cooled it to 1400 K in 9 ps and then to 100 K, and relaxed it. r²SCAN in our DFT code at 500 eV (PAW, Γ point, dipole correction) then relaxed it for up to 12 steps, towards 0.12 eV/Å. Atoms tagged 0 stayed where the potentials put them, and those tagged 2 moved as one body. The undoped stacks' and crystalline oxides' values were calculated beforehand in our DFT code, with the same PAW files. A threshold shift is the vacuum step of a blank, which is the same stack with a layer of HfO₂, less this stack's. The learned potential is poor for open 4f shells, so it melted La in place of Pm, and only the DFT relaxation tells the two apart. There Pm is trivalent, with its 4f electrons held in the core, so their levels are left out of the gap.", "check_against_measurements": "This method missed its check: for six elements, differences between mean shifts were 0.32 V off, where 0.25 was allowed and predicting no change gives 0.44. That supports a large change's direction, and not its size. The other quantities are unchecked. No measured shift was compared for Pm. No measured shift was compared for W.", "limits": "There is no silicon channel, gate metal or fixed charge, and the layer was put at the interface by hand. The potentials have no explicit long-range electrostatics. PET-MAD's energies favour large dipoles more than r²SCAN's do, so it probably exaggerates differences between layers. The slab's free faces can set its gap. The melt's height is fixed by an assumed volume for each oxide, which the added thickness mostly repeats.", "note": "This is one small glass. Its step scatters from glass to glass by 0.6 to 1.2 V, depending on the layer, so only the mean of many is a prediction. A state's shares are as our DFT code divides it among the atoms, and another division would give other shares.", "caution": "Some of these results are doubtful; see the notes after them.", "zero_of_the_shifts": "The blank only adds HfO₂ to HfO₂, which should shift nothing, yet its vacuum step lies 0.26 ± 0.05 V from that of the stack with no layer, for an unknown cause. So the zero of these shifts is unsure by about that much, and those from the blank were mostly more negative than the measured ones.", "threshold_shift_of_all_cells_V": {"mean": -0.418, "standard_error": 0.075, "cells": 128, "mean_from_the_stack_with_no_layer": -0.153}, "r2SCAN": {"vacuum_step_hafnia_less_silica_eV": -1.77, "slab_gap_eV": 3.31, "highest_filled_state_shares": {"Si": 0.03, "O": 0.95, "Hf": 0.0, "W": 0.0, "Pm": 0.02}, "lowest_empty_state_shares": {"Si": 0.01, "O": 0.39, "Hf": 0.06, "W": 0.53, "Pm": 0.01}, "threshold_shift_V": 0.23, "largest_force_left_eV_per_angstrom": 0.092, "dopants": {"Pm": {"effective_coordination_number": 5.77, "oxygen_bond_angstrom": 2.397, "share_of_its_oxygens_on_Si": 0.39, "share_of_its_oxygens_on_Hf": 0.54}, "W": {"effective_coordination_number": 4.5, "oxygen_bond_angstrom": 1.83, "share_of_its_oxygens_on_Si": 0.22, "share_of_its_oxygens_on_Hf": 0.33}}, "Si_O_Si_bridges": 42, "oxygens_on_one_Si": 12, "O_O_bonds": 0}, "structure_from_the_learned_potentials": {"cell_angstrom": [10.5, 10.5, 30.0], "elements": "Si O Si O O O O Si Si Si O Si Si O O O O O Si O O O Si Si O O Si O O Si Si O Si O O O O O Si O O Si O O O O O Si Si O O O O Si Si O O O O O O Si Si O O O O Si O Si O O O Hf Hf O Hf Hf O Hf Hf O O O O O O O O O Hf Hf Hf O O O O O O O Hf Hf Hf Hf O O O O Hf O O O Hf O O Hf O O O O O Hf O O O O O Hf O O O O Hf O Hf Hf Hf Hf O O O O O Hf O W O O O Pm O Pm Pm O Pm O O W O O O Pm Pm O O O O", "tags": "11111001000011011001110101010110000100111000010100101100000111001011101122211121121121111122211112121112121211111212221211212212111211111211122111111111111111111111111", "positions_angstrom": [[6.386, 6.097, 9.768], [9.008, 6.355, 18.48], [0.783, 3.999, 10.722], [2.514, 10.049, 12.484], [7.055, 0.052, 9.728], [4.228, 0.771, 6.099], [3.615, 0.023, 8.453], [0.586, 6.738, 10.124], [8.544, 1.323, 6.215], [1.654, 8.799, 6.719], [7.317, 7.693, 6.196], [6.32, 3.353, 6.251], [6.749, 2.989, 15.732], [7.925, 2.494, 10.16], [10.498, 6.438, 8.64], [5.766, 8.425, 12.826], [0.054, 5.411, 10.913], [3.289, 8.769, 6.55], [4.272, 9.977, 7.068], [4.526, 10.271, 10.87], [6.504, 0.802, 12.235], [6.977, 4.45, 15.054], [1.027, 1.058, 5.93], [6.514, 2.947, 9.371], [3.034, 5.487, 8.116], [5.423, 2.028, 10.089], [7.544, 6.204, 6.839], [0.08, 8.081, 10.752], [8.376, 9.32, 8.079], [3.401, 3.593, 11.941], [4.059, 3.141, 14.782], [3.107, 3.1, 7.225], [0.102, 6.146, 7.06], [7.594, 2.522, 5.666], [7.888, 10.376, 5.799], [5.501, 2.3, 14.918], [9.104, 5.886, 6.532], [1.35, 9.315, 8.261], [3.149, 0.484, 11.341], [9.564, 0.43, 10.209], [2.239, 6.672, 10.271], [2.081, 4.222, 7.76], [1.308, 1.248, 7.536], [0.946, 4.78, 6.753], [2.177, 1.953, 5.152], [10.288, 2.809, 11.0], [8.712, 1.345, 7.859], [5.925, 0.619, 10.766], [7.343, 9.203, 6.799], [6.665, 4.953, 6.258], [4.114, 4.0, 13.348], [1.139, 9.95, 5.672], [2.736, 2.254, 14.739], [3.47, 5.809, 9.675], [8.544, 0.18, 8.983], [5.803, 9.532, 7.191], [6.145, 2.661, 7.729], [0.892, 7.412, 6.411], [7.179, 6.339, 8.417], [4.142, 4.028, 16.153], [1.431, 3.801, 9.227], [9.077, 1.788, 11.098], [2.012, 0.276, 8.647], [4.918, 3.121, 5.414], [1.795, 3.84, 12.003], [10.025, 1.533, 5.57], [1.932, 0.638, 10.214], [7.131, 7.685, 12.374], [6.395, 4.479, 9.849], [3.613, 2.255, 5.925], [4.855, 6.632, 9.654], [8.345, 8.707, 12.695], [1.881, 9.64, 22.999], [8.887, 7.968, 24.129], [0.148, 5.532, 22.521], [0.141, 6.162, 20.597], [8.884, 2.639, 21.985], [8.709, 8.005, 16.929], [8.897, 4.542, 23.027], [4.475, 3.182, 18.131], [5.457, 7.677, 20.231], [7.138, 6.724, 24.257], [2.296, 9.552, 19.81], [7.202, 1.066, 21.619], [5.386, 1.576, 23.704], [6.964, 6.159, 17.021], [10.473, 8.792, 20.459], [5.061, 7.953, 18.204], [1.851, 1.712, 20.057], [6.592, 0.143, 17.872], [3.628, 0.241, 23.536], [7.13, 0.24, 23.548], [5.385, 7.977, 24.123], [5.115, 9.744, 20.045], [3.625, 3.698, 21.499], [7.283, 6.386, 13.395], [0.717, 0.028, 14.591], [3.64, 9.163, 24.839], [10.466, 2.605, 16.588], [8.888, 1.572, 23.72], [0.435, 0.19, 19.871], [1.017, 9.68, 16.302], [3.631, 0.611, 19.826], [3.648, 5.535, 22.52], [3.661, 6.72, 20.579], [1.887, 1.576, 23.702], [7.122, 6.127, 20.399], [1.876, 7.07, 22.323], [7.349, 4.909, 18.579], [3.677, 1.185, 21.787], [8.365, 8.835, 18.733], [7.214, 8.644, 20.838], [1.91, 2.674, 21.94], [5.398, 4.549, 23.016], [0.539, 0.334, 17.876], [0.127, 0.238, 23.547], [5.378, 7.069, 22.317], [3.638, 6.722, 24.26], [5.122, 2.154, 19.872], [0.133, 9.158, 24.848], [7.98, 1.942, 15.609], [4.866, 9.791, 17.175], [7.127, 9.161, 24.848], [2.746, 4.055, 18.438], [1.897, 4.546, 23.018], [0.138, 6.718, 24.266], [7.18, 3.628, 21.438], [7.153, 5.533, 22.519], [0.124, 3.592, 21.429], [8.994, 0.909, 19.406], [9.098, 10.033, 16.378], [5.387, 9.641, 22.987], [7.216, 10.363, 19.741], [1.728, 6.75, 18.554], [9.126, 1.388, 17.317], [8.89, 7.486, 20.219], [5.391, 2.679, 21.88], [1.884, 7.972, 24.128], [5.292, 4.904, 18.808], [1.143, 7.5, 13.976], [10.482, 1.077, 21.716], [8.891, 7.065, 22.321], [8.881, 9.636, 23.002], [1.749, 7.595, 20.279], [3.807, 4.521, 10.663], [0.311, 6.215, 14.955], [4.975, 6.624, 15.098], [5.224, 9.914, 15.271], [1.389, 5.465, 16.174], [0.456, 4.57, 18.409], [2.95, 9.028, 16.355], [0.062, 9.53, 12.365], [3.795, 8.694, 13.928], [9.18, 1.26, 12.628], [7.259, 10.462, 14.132], [6.491, 3.224, 17.321], [0.083, 4.831, 13.898], [6.725, 6.328, 15.156], [0.17, 7.906, 16.484], [3.499, 1.985, 11.826], [3.901, 0.988, 17.848], [3.597, 6.188, 17.368], [0.539, 2.439, 14.331], [8.799, 3.554, 18.606], [9.062, 6.309, 15.515], [7.27, 8.12, 15.463], [7.11, 6.945, 10.927]]}, "structure_after_r2SCAN": {"cell_angstrom": [10.5, 10.5, 30.0], "elements": "Si O Si O O O O Si Si Si O Si Si O O O O O Si O O O Si Si O O Si O O Si Si O Si O O O O O Si O O Si O O O O O Si Si O O O O Si Si O O O O O O Si Si O O O O Si O Si O O O Hf Hf O Hf Hf O Hf Hf O O O O O O O O O Hf Hf Hf O O O O O O O Hf Hf Hf Hf O O O O Hf O O O Hf O O Hf O O O O O Hf O O O O O Hf O O O O Hf O Hf Hf Hf Hf O O O O O Hf O W O O O Pm O Pm Pm O Pm O O W O O O Pm Pm O O O O", "tags": "11111001000011011001110101010110000100111000010100101100000111001011101122211121121121111122211112121112121211111212221211212212111211111211122111111111111111111111111", "positions_angstrom": [[6.355, 6.113, 9.753], [8.469, 6.28, 18.212], [0.685, 4.077, 10.654], [2.348, 10.082, 12.439], [7.033, 0.034, 9.725], [4.228, 0.771, 6.099], [3.615, 0.023, 8.453], [0.59, 6.877, 10.09], [8.544, 1.323, 6.215], [1.654, 8.799, 6.719], [7.317, 7.693, 6.196], [6.32, 3.353, 6.251], [6.316, 2.952, 15.546], [7.783, 2.48, 10.128], [10.498, 6.438, 8.64], [5.667, 8.48, 12.728], [0.153, 5.557, 10.94], [3.289, 8.769, 6.55], [4.272, 9.977, 7.068], [4.466, 10.288, 10.93], [6.513, 0.855, 12.193], [6.57, 4.384, 14.821], [1.027, 1.058, 5.93], [6.406, 2.957, 9.361], [3.034, 5.487, 8.116], [5.323, 1.996, 10.034], [7.544, 6.204, 6.839], [0.04, 8.222, 10.665], [8.376, 9.32, 8.079], [3.227, 3.609, 11.897], [3.677, 3.164, 14.649], [3.107, 3.1, 7.225], [0.102, 6.146, 7.06], [7.594, 2.522, 5.666], [7.888, 10.376, 5.799], [5.055, 2.249, 14.789], [9.104, 5.886, 6.532], [1.35, 9.315, 8.261], [3.075, 0.521, 11.344], [9.535, 0.489, 10.218], [2.246, 6.857, 10.173], [2.081, 4.222, 7.76], [1.308, 1.248, 7.536], [0.946, 4.78, 6.753], [2.177, 1.953, 5.152], [10.024, 3.036, 10.815], [8.712, 1.345, 7.859], [5.884, 0.623, 10.753], [7.343, 9.203, 6.799], [6.665, 4.953, 6.258], [3.848, 4.111, 13.306], [1.139, 9.95, 5.672], [2.342, 2.321, 14.56], [3.428, 5.887, 9.654], [8.544, 0.18, 8.983], [5.803, 9.532, 7.191], [6.145, 2.661, 7.729], [0.892, 7.412, 6.411], [7.179, 6.339, 8.417], [3.748, 4.05, 16.013], [1.394, 3.82, 9.206], [8.984, 1.868, 11.04], [2.012, 0.276, 8.647], [4.918, 3.121, 5.414], [1.602, 3.698, 11.963], [10.025, 1.533, 5.57], [1.907, 0.716, 10.184], [7.028, 7.703, 12.348], [6.271, 4.492, 9.84], [3.613, 2.255, 5.925], [4.834, 6.669, 9.658], [8.232, 8.724, 12.76], [1.385, 9.481, 22.701], [8.391, 7.809, 23.831], [-0.348, 5.373, 22.223], [-0.331, 6.004, 20.28], [8.394, 2.466, 21.666], [8.422, 8.207, 16.668], [8.401, 4.383, 22.728], [3.965, 3.118, 17.937], [4.956, 7.537, 19.932], [6.642, 6.564, 23.959], [1.784, 9.402, 19.42], [6.689, 0.911, 21.338], [4.889, 1.417, 23.406], [6.337, 5.897, 16.825], [10.037, 8.654, 20.296], [4.56, 7.816, 17.918], [1.356, 1.525, 19.797], [6.111, -0.008, 17.662], [3.132, 0.082, 23.238], [6.633, 0.081, 23.25], [4.889, 7.818, 23.825], [4.6, 9.575, 19.811], [3.125, 3.542, 21.208], [7.07, 6.382, 13.334], [0.379, 0.161, 14.43], [3.144, 9.004, 24.541], [10.132, 2.764, 16.312], [8.392, 1.413, 23.421], [-0.09, 0.041, 19.588], [0.789, 9.782, 16.063], [3.138, 0.438, 19.532], [3.152, 5.376, 22.221], [3.162, 6.583, 20.295], [1.391, 1.417, 23.403], [6.663, 5.98, 20.151], [1.38, 6.91, 22.024], [6.883, 4.772, 18.374], [3.189, 1.026, 21.497], [8.172, 8.896, 18.533], [6.739, 8.492, 20.463], [1.411, 2.509, 21.644], [4.902, 4.39, 22.718], [0.052, 0.377, 17.602], [-0.369, 0.079, 23.248], [4.882, 6.909, 22.019], [3.141, 6.562, 23.962], [4.612, 2.004, 19.598], [-0.363, 8.999, 24.55], [7.573, 1.938, 15.424], [4.438, 9.675, 16.891], [6.631, 9.002, 24.55], [2.222, 4.0, 18.16], [1.401, 4.387, 22.72], [-0.358, 6.558, 23.968], [6.688, 3.468, 21.106], [6.657, 5.374, 22.221], [-0.375, 3.426, 21.167], [8.514, 0.944, 19.204], [8.595, 10.11, 16.067], [4.89, 9.482, 22.689], [6.786, 10.266, 19.474], [1.266, 6.667, 18.239], [8.79, 1.585, 17.102], [8.441, 7.367, 19.938], [4.89, 2.521, 21.593], [1.388, 7.813, 23.83], [4.789, 4.801, 18.636], [0.651, 7.579, 13.662], [9.994, 0.909, 21.433], [8.394, 6.906, 22.023], [8.385, 9.477, 22.704], [1.273, 7.462, 19.984], [3.63, 4.6, 10.674], [-0.103, 6.3, 14.696], [4.565, 6.623, 14.853], [4.911, 9.92, 15.022], [1.064, 5.583, 15.862], [0.02, 4.638, 17.931], [2.63, 8.949, 15.964], [-0.138, 9.609, 12.319], [3.639, 8.654, 13.691], [9.206, 1.37, 12.564], [6.986, 10.36, 14.103], [6.021, 3.13, 17.143], [-0.355, 4.873, 13.704], [6.312, 6.268, 15.027], [-0.135, 8.055, 16.184], [3.474, 2.016, 11.824], [3.41, 0.837, 17.561], [3.173, 6.072, 17.123], [0.208, 2.544, 14.09], [8.418, 3.455, 18.214], [8.705, 6.377, 15.43], [6.795, 8.066, 15.455], [7.093, 6.979, 10.895]]}, "notes_on_the_results": {"known_limit": "Where our DFT code holds a lanthanide's 4f shell in the core, it uses pslibrary's PAW files with an added f projector. That projector was set by agreement with VASP, so a repeat in VASP isn't wholly independent. "}, "run_times": ["melt and quench of 2 cells with the learned potential PET-MAD, 64 runs (167 atoms): 3,200 to 5,192 s each on 4 vCPUs (AMD EPYC, Intel Xeon).", "r²SCAN relaxation in our DFT code, 128 runs (167 atoms): 168 to 844 s each on 16 vCPUs (AMD EPYC, Intel Xeon).", "HSE06 single point in our DFT code, 4 runs (167 atoms): 476 to 1,114 s each on 16 vCPUs (AMD EPYC, Intel Xeon)."]}